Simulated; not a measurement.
{"formula": "As4Se3", "space_group": "R-3m", "property": "phonon spectrum", "method": {"name": "harmonic phonons by finite displacements in r²SCAN+rVV10", "program": "Our DFT code for the forces and phonopy 4.13 for the interpolation, with our own scripts for the force constants and sums", "known_error": "In our tests of r²SCAN, 11 of 136 crystals with a measured structure had an imaginary mode, and in 7 crystals whose lowest mode was at 20i to 73i cm⁻¹, VASP's lay within 9 cm⁻¹ of it."}, "notes": ["The force constants are from frozen waves at 4 distinct wavevectors, on a superlattice that is at least 7 Å across.", "The electrons are smeared by 0.15 eV, which weakens any anomaly that comes from the Fermi surface.", "The zone's boundary is listed only where a wave doubles the cell.", "The dispersion's lines are in the reciprocal axes of the conventional cell, and run from Γ up to the wave that doubles the primitive cell. A point with * is interpolated, which is least sure for the lowest branches, and can make a real mode imaginary. On a superlattice under 10 Å across, a low mode with * can be off by half or more, as one was in our test of HfVGe.", "A negative frequency is an imaginary one.", "Wavevectors q are in the reciprocal axes of the conventional cell."], "caution": "Some of these results are doubtful; see the notes after them.", "values": {"has_imaginary_modes": null, "highest_frequency_cm-1": 285, "optical_frequencies_at_gamma_cm-1": null, "frequencies_at_zone_boundary_cm-1": null, "dispersion_cm-1": null, "density_of_states": null, "mean_frequency_cm-1": null, "zero_point_energy_meV_per_atom": null, "vibrational_entropy_J_per_K_mol_atoms": null, "isochoric_heat_capacity_J_per_K_mol_atoms": null}, "structure": {"cell": {"a": 3.752, "c": 39.502}, "sites": [["As", "6c", 0, 0, 0.1501], ["As", "6c", 0, 0, 0.2891], ["Se", "3a", 0, 0, 0], ["Se", "6c", 0, 0, 0.4146]], "relaxed_in": "r²SCAN+rVV10", "starting_structure": "a calculated one from the Alexandria database"}, "ground_state": {"method": "r²SCAN+rVV10", "program": "our DFT code", "energy_above_hull_meV_per_atom": 34, "magnetic_order": "none"}, "notes_on_the_results": {"notes": ["The imaginary modes weren't calculated again with more k-points, although too few can make one where the bands are steep.", "It isn't settled whether any mode is imaginary. The lowest calculated mode is 42i cm⁻¹ at q = (0, 1/2, 1). It has 94% of its kinetic energy on As, and moves the atoms mostly along c. As moves furthest.", "This metal's bands cross so steeply that the k-mesh of its ground state shows a gap. In our test on such a metal, KMo₃Se₃, a strongly imaginary mode vanished with three times the k-points along its chains, so only the highest frequency counts as a value.", "The sums over the modes don't count as values, since they need every mode to be real, which is in doubt. With every imaginary mode, which is 1.2% of all, taken as a real one of the same size, the sums over the zone give a mean frequency of 131 cm⁻¹, a zero-point energy of 24.4 meV per atom, and at 298 K an entropy of 40.2 and a heat capacity of 24.0 J/(K·mol of atoms).", "It's calculated as a metal, without LO–TO splitting, so if the real crystal has a gap, the top of each band of modes may be too low.", "The remaining notes are on the crystal's structure and ground state.", "Another structure of this formula, one from the Materials Project in space group Pnma, made of separate As₄Se₃ molecules, lies 14 meV per atom below the crystal.", "The ground state's bands, in r²SCAN+rVV10, touch or overlap only slightly, and that functional can close a real gap."]}, "run_times": {"this_property": ["Our DFT code, r²SCAN+rVV10 single point (7 atoms, 784 k-points): 27 s on 4 vCPUs (AMD EPYC).", "Our DFT code, r²SCAN+rVV10 single point, 28 runs: from 36 s (7 atoms, 784 k-points) to 1.7 min (14 atoms, 392 k-points) on 16 vCPUs (AMD EPYC), summing to 32 min.", "phonopy, phonon spectrum and thermal properties from given force constants (7 atoms): 1 s on 4 vCPUs (Intel Xeon).", "phonopy, phonon density of states from given force constants (7 atoms): 1 s on 4 vCPUs (Intel Xeon).", "phonopy, phonon dispersion from given force constants (7 atoms): 1 s on 4 vCPUs (Intel Xeon).", "Together these used 8.5 vCPU-hours."]}}